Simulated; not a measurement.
{"formula": "BiAsO4", "space_group": "P2_1/c", "property": "point defect", "of": {"defect": "W on As's site"}, "method": {"name": "r²SCAN supercell at one k-point, searched from several starting structures in PBEsol, relaxed in VASP, given its energies by single points in our DFT code, corrected for its size, and set against HSE06's band edges", "program": "VASP 6.6.1 for the supercells' structures, with our DFT code for their energies, our DFT code for the band edges and the permittivity, and pydefect 0.10.1 for the correction", "known_error": "Twenty donors' levels were 0.15 eV from measured ones on average, but the seven deeper than 0.1 eV were 0.4 off and the worst 1.4; formation energies were 0.5 eV off for Schottky and Frenkel pairs, nearly all in halides, and a like calculation of neutral oxygen vacancies was 0.8 eV off. All those tests but the oxygen vacancies' had VASP's energies for the supercells, and not our DFT code's. The cells weren't relaxed again in our DFT code, which would usually change the energies only slightly."}, "notes": ["Charges from +1 to −1 were calculated, in a supercell of 72 atoms whose images lie 9.9 Å apart. There, at one mean-value k-point, away from Γ, VASP relaxed twelve defect structures with PBEsol, and then, with r²SCAN, the best at each charge that the defect held. A relaxation stops, often at its first step in the second functional, once it is predicted to gain under 4 meV more in the first or 8 meV in the second, and that gain is counted. One that runs out of steps may have up to 50 meV left. The size correction (after Kumagai and Oba) uses a static permittivity of 23 to 73 by axis.", "Where W has a partly filled d or f shell, its levels are less sure, since r²SCAN misplaces such a shell.", "Each charge's spin was chosen at a k-point that splits degenerate levels, and in PBEsol unless another came close there, so a higher one may be the true one. Only the nearest neighbours are listed, so longer bonds may be left out. In such a compound of Bi, HSE06's gap may be too wide as well as too narrow, and the levels' depths err with it. The edges' error also passes into the formation energies of charged states, and of those with a shallow or localised carrier.", "Spin–orbit coupling is left out, though it is strong in the 5d shell of W, so any level or spin that involves that shell is less sure.", "The remaining notes are on the crystal's structure and ground state.", "With spin–orbit coupling a gap in r²SCAN is usually too narrow, so it needn't be nearer the real one than the gap without."], "caution": "Some of these results are doubtful; see the notes after them.", "values": {"host_band_gap_eV": 4.82, "stable_charges": [1, -1], "transition_levels": [{"charges": "+1/-1", "above_valence_band_eV": 3.13, "below_conduction_band_eV": 1.69}], "formation_energy_with_fermi_level_at_valence_band_top_eV": {"+1": -2.12, "0": 1.92, "-1": 4.14}, "formation_energy_with_fermi_level_in_mid_gap_eV": 0.29, "growth_for_these_energies": {"favours_the_defect": "most", "chemical_potentials_from_elements_at_0_K_eV": {"W": -4.01, "As": -0.51}, "in_equilibrium_with": ["solid As₂O₃ from the Materials Project", "solid Bi₂W₂O₉ from the Materials Project", "solid Bi₂WO₆ from the Materials Project"]}}, "structure": {"cell": {"a": 6.744, "b": 7.206, "c": 8.301, "beta": 126.66}, "sites": [["Bi", "4e", 0.1971, 0.1323, 0.2824], ["As", "4e", 0.3137, 0.6636, 0.202], ["O", "4e", 0.1347, 0.6433, 0.6124], ["O", "4e", 0.1629, 0.5035, 0.2372], ["O", "4e", 0.3599, 0.6018, 0.0267], ["O", "4e", 0.3878, 0.2076, 0.1084]], "relaxed_in": "r²SCAN", "starting_structure": "a measured one from the Crystallography Open Database"}, "ground_state": {"method": "r²SCAN", "program": "our DFT code", "energy_above_hull_meV_per_atom": 0, "magnetic_order": "none"}, "notes_on_the_results": {"notes": ["Aligned by the mean electrostatic potential, HSE06's valence-band top lies 0.63 eV below r²SCAN's, and its conduction-band bottom 0.27 eV above r²SCAN's, whose gap is 3.92 eV with the supercell's settings. These values leave out spin–orbit coupling, which narrows the ground state's gap by 0.48 eV. Unless it is said below, a deep level stays put while those edges move, so its depth changes by that edge's shift.", "The formation energies and levels are from single points in our DFT code with r²SCAN, at the same k-point, on the structures that VASP relaxed: the perfect cell's and the defect's at charges of +1, 0 and −1. The elements' energies are our DFT code's too, as the chemical potentials are. The structures, the spins and the orbitals that decide which states count are VASP's. So are r²SCAN's own gap and band edges above.", "The level (+1/−1) takes more than one electron at once (negative U), and there the charge 0 lies 0.91 eV higher.", "At a charge of +1, it has 4 O at 1.78 Å, where As had 4 O at 1.67 to 1.72 Å. At a charge of −1, it has 5 O at 1.78 to 1.95 Å, where As had 4 O at 1.67 to 1.72 Å, and lies 0.3 Å off the site, and one O atom has moved 1.2 Å towards the defect's site.", "O₂ is taken as no richer than at 1000 K and 1 bar, and all else is at 0 K. With the Fermi level less than 2.12 eV above the valence-band top, or less than 0.68 eV below the conduction-band bottom, its energy is below zero, so it would form until it had pushed the Fermi level back.", "Another form of this crystal is 1 meV per atom lower, so this one may be unstable to a distortion that this supercell can't hold.", "The remaining notes are on the crystal's structure and ground state.", "Without spin–orbit coupling, a wide gap in r²SCAN of an oxide of Bi is typically within about 10% of the measured edge of absorption."]}, "run_times": {"this_property": ["Our DFT code, r²SCAN single point, 5 runs: from 14 s (24 atoms, 36 k-points) to 1.9 min (72 atoms, 1 k-point, spin-polarised) on 4 vCPUs, summing to 4.5 min.", "Our DFT code, HSE06 single point with band energies (24 atoms, 20 k-points, bands at 5 k-points): 2.2 min on 16 vCPUs (AMD EPYC).", "Our DFT code, r²SCAN single point with band energies (24 atoms, 60 k-points, bands at 4 k-points): 23 s on 4 vCPUs (AMD EPYC).", "Our DFT code, r²SCAN DFPT Γ-point phonons, permittivity and Born charges with their ground state (24 atoms, 36 k-points, further k-points of its own for the field's response): 76 s on 16 vCPUs (AMD EPYC).", "pydefect, finite-size charge corrections, 11 runs: 2 to 4 s each on 4 vCPUs (AMD EPYC), summing to 32 s.", "Its runs, timed or not, include those on the perfect crystal, and any on an element, but not those behind its hull of competing phases."]}}